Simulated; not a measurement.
{"formula": "SrCo2P2", "space_group": "I4/mmm", "property": "orbital make-up of the electronic states", "method": {"name": "r²SCAN, with Löwdin's projections of the states", "program": "our DFT code", "known_error": "In our tests on 61 crystals, our DFT code and VASP agreed within 0.05 eV on a centre and 1 point on a share nine times in ten, but another choice of orbitals often changes a share by 10 to 60% of itself, and typically moves a centre by 0.1 eV, or by 0.3 for an early metal's d and 0.7 for a metal's p."}, "notes": ["Our DFT code projects the states on free atoms' orbitals, made orthogonal by Löwdin's method, and our own script averages over energy, so counts and shares are approximate.", "A shell's centre is the mean energy of the middle 80% of its filled states, over all its element's atoms, and its marks are the means around their 10% and 90% points. Its count includes its share of the bonds, so a formally empty shell has one too.", "Energies are from the Fermi level, and states are counted down to −12 eV, or −17 for P 3p. A shell may have gaps between its marks, so its centre is a mean and needn't be a level. Weight in a distant band can pull a mark far out, and the centre too.", "Densities of states are of both spins, and are converged to about 5%, except beside narrow peaks and in dips. Those at the Fermi level are averaged over about 0.1 eV, so beside a steep edge they take in its tail.", "The rest of the states lies in shells that aren't named, such as most elements' outer s, or in no orbital, as between the atoms. Most metals' empty p shells aren't projected on, so their neighbours' counts and shares take in part of that weight.", "The empty d shell of Sr is projected on for the shares, and not for the counts.", "The d shell of Sr is wide enough to take in part of the neighbours' states, so its weight at the Fermi level can be too high.", "The remaining notes are on the crystal's structure and ground state.", "r²SCAN can give a metal moments that are too large, or that the real one lacks, and can choose the wrong order."], "caution": "The crystal's structure or ground state is in some doubt; see the notes after the results.", "values": {"filled_shells": {"Co 3d": {"electrons_per_atom": 8.0, "centre_eV": -2.34, "lower_mark_eV": -4.7, "upper_mark_eV": -0.8}, "P 3p": {"electrons_per_atom": 4.0, "centre_eV": -4.39, "lower_mark_eV": -6.0, "upper_mark_eV": -1.6}}, "states_at_the_fermi_level_per_eV_per_atom": 0.47, "mean_states_per_eV_per_atom_in_ranges_from_the_fermi_level": {"−1.5 to 0 eV": 0.78, "−0.3 to 0 eV": 0.49, "0 to 0.3 eV": 0.49, "0 to 1.5 eV": 0.6}, "shares_at_the_fermi_level_percent": {"Co 3d": 51, "P 3p": 26, "Sr 4d": 14, "the rest": 10}, "states_at_the_fermi_level_per_eV_per_atom_of_its_element": {"Sr 4d": 0.32, "Co 3d": 0.6, "P 3p": 0.31}}, "structure": {"cell": {"a": 3.791, "c": 11.459}, "sites": [["Sr", "2a", 0, 0, 0], ["Co", "4d", 0, 0.5, 0.25], ["P", "4e", 0, 0, 0.3462]], "relaxed_in": "r²SCAN", "starting_structure": "a measured one from the Crystallography Open Database"}, "ground_state": {"method": "r²SCAN", "program": "our DFT code", "energy_above_hull_meV_per_atom": 0, "magnetic_order": "ferromagnetic", "kind_of_order_is_decided_in_this_method": false}, "notes_on_the_results": {"notes": ["Within 1.5 eV of the Fermi level the density of states, per eV and atom and averaged over about 0.1 eV, is highest (1.62) at the lower end of that range. Within 1.5 eV of the Fermi level it is lowest (0.41) at the upper end of that range.", "The remaining notes are on the crystal's structure and ground state.", "The magnetic order is undecided, since the lowest states are too close to rank with confidence."]}, "run_times": {"this_property": ["Our DFT code, r²SCAN single point with density of states, 2 runs (5 atoms, 10×10×10 k-mesh, 18×18×18 k-mesh for the density of states, spin-polarised): 28 to 30 s each on 16 vCPUs (AMD EPYC).", "Of these, the runs added for the analysis of the shells used 8.0 vCPU-minutes.", "Of these, the runs added for the analysis of the Fermi level used 7.5 vCPU-minutes."]}}